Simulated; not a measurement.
{"formula": "Ti5SnSb2", "space_group": "I4/mcm", "property": "electric field gradients and quadrupole couplings", "method": {"name": "r²SCAN", "program": "dft", "known_error": "In our tests on 74 crystals, none a known magnet or with a U, 83 quadrupole couplings lay typically 10% from the measured ones, but small ones can be far off, and in four salts with nearly degenerate d orbitals Fe's Mössbauer splittings were mostly 1.6 to 3 times too large."}, "notes": ["The gradients are for atoms at rest. Vzz is the tensor's principal value of largest size. A coupling is the size of eQVzz/h, for the isotope's tabulated quadrupole moment Q (Stone, IAEA, INDC(NDS)-0833, 2021). A site's number counts its element's sites in the structure's order.", "Spin–orbit coupling is left out, which can move the gradients at and beside Sn and Sb. In our tests it moved some heavy elements' by next to nothing, and Bi's in Bi₂Se₃ by over half.", "The gradients are those of the magnetic state, whose order, uneven filling of the orbitals or slight distortion can give a site a gradient or an asymmetry that the structure's symmetry forbids. Where it makes a site's atoms differ, the largest is given. An NQR line leaves out the hyperfine field of that order, which would split it."], "caution": "Some of these results are doubtful; see the notes after them.", "structure": {"cell": {"a": 10.507, "c": 5.411}, "sites": [["Ti", "4b", 0, 0.5, 0.25], ["Ti", "16k", 0.0777, 0.2289, 0], ["Sn", "4a", 0, 0, 0.25], ["Sb", "8h", 0.1635, 0.6635, 0]], "relaxed_in": "r²SCAN", "starting_structure": "a calculated one, made by putting other elements into a structure from the Materials Project or the Crystallography Open Database and relaxing it with the learned potential PET-OMat"}, "values": {"sites": {"Ti1": {"Vzz_1e21_V_per_m2": -4.03, "asymmetry": 0.0, "isotope": "49Ti", "quadrupole_coupling_size_MHz": 24.1, "highest_NQR_line_MHz": 5.16}, "Ti2": {"Vzz_1e21_V_per_m2": -1.78, "asymmetry": 0.26, "isotope": "49Ti", "quadrupole_coupling_size_MHz": 10.6, "highest_NQR_line_MHz": 2.26}, "Sn": {"Vzz_1e21_V_per_m2": 11.8, "asymmetry": 0.0}, "Sb": {"Vzz_1e21_V_per_m2": 14.2, "asymmetry": 0.51, "Vzz_axis": "along c", "isotope": "121Sb", "quadrupole_coupling_size_MHz": 187, "highest_NQR_line_MHz": 53.5}}}, "ground_state": {"method": "r²SCAN", "program": "dft", "energy_above_hull_meV_per_atom": 0, "magnetic_order": "ferromagnetic", "kind_of_order_is_decided_in_this_method": false}, "notes_on_the_results": {"notes": ["By Löwdin's projections, Sb's p orbital along the axis of Vzz holds 1.24 electrons, and the two across it 1.31 each on average. These counts move charge from anions to cations, so they compare only between sites with like neighbours, and to about 0.03 electron. In our tests an imbalance of under 0.2 electron followed the gradient poorly.", "At Ti1, Ti2 and Sn, a coarser mesh of k-points may change the gradient by up to a quarter, or by 0.04 × 10²¹ V/m² where it is small.", "The remaining notes are on the crystal's structure and ground state.", "The magnetic order is undecided, since the lowest states are too close to rank with confidence. DFT often gives a metal weak moments that the real one lacks, so this one's may not be real."]}, "run_times": {"this_property": ["r²SCAN single point with electric field gradients, 2 runs (16 atoms, spin-polarised): 40 s (320 k-points) and 96 s (648 k-points) on 16 vCPUs (AMD EPYC).", "r²SCAN single point (16 atoms, 320 k-points, spin-polarised): 71 s on 16 vCPUs (AMD EPYC).", "Together these used 55 vCPU-minutes."]}}